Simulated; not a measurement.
{"formula": "FeSbS", "space_group": "P2_1/c", "property": "point defect", "of": {"defect": "Br on S's site"}, "method": {"name": "HSE06 supercell at one k-point, with the atoms held where r²SCAN left them after a search in PBEsol, and corrected for its size", "program": "VASP 6.6.1, with our DFT code for the band gap and the permittivities, and pydefect 0.10.1 for the correction", "known_error": "Twenty donors' levels were 0.13 eV from measured ones on average, but the eight deeper than 0.1 eV were 0.3 off and the worst 1.2."}, "notes": ["Charges from +1 to −1 were calculated, in a supercell of 72 atoms whose images lie 11.2 Å apart. There, at one mean-value k-point, away from Γ, VASP relaxed eleven defect structures with PBEsol, and then, with r²SCAN, the best at each charge that the defect held. A relaxation stops, often at its first step in the second functional, once it is predicted to gain under 4 meV more in the first or 8 meV in the second, and that gain is counted. One that runs out of steps may have up to 50 meV left. The size correction (after Kumagai and Oba) uses a static permittivity of 33 to 35 by axis.", "VASP then ran HSE06 on three of the defect's structures and on the perfect cell, with the atoms held. Those are the states that were stable in r²SCAN or might become so, and the hybrid hasn't tested any other charge. The valence-band top is the perfect cell's highest level, moved by r²SCAN's step from its k-point to the true top, and the gap of 1.3 eV is HSE06's by our DFT code. These values leave out spin–orbit coupling, which hardly changes the ground state's gap.", "HSE06 may make the gap of a non-magnetic compound of Fe far too wide, as it does pyrite's by over 1 eV, so levels may lie nearer one edge or both than is given."], "caution": "Some of these results are doubtful; see the notes after them.", "values": {"host_band_gap_eV": 1.31, "stable_charges": null, "transition_levels": null}, "structure": {"cell": {"a": 6.018, "b": 5.908, "c": 5.996, "beta": 112.19}, "sites": [["Fe", "4e", 0.1986, 0.0169, 0.1972], ["Sb", "4e", 0.3527, 0.6319, 0.1305], ["S", "4e", 0.1415, 0.137, 0.8288]], "relaxed_in": "r²SCAN", "starting_structure": "a measured one from the Crystallography Open Database"}, "ground_state": {"method": "r²SCAN", "program": "our DFT code", "energy_above_hull_meV_per_atom": 114, "magnetic_order": "none"}, "notes_on_the_results": {"notes": ["The defect seems to be neutral at every Fermi level, with no level found in the gap. No positive state was found to be stable in the gap. No negative state was found to be stable in the gap.", "Counting from the valence-band top, the study from r²SCAN's energies, in the same gap, has (+1/0) at 0.70 eV; (0/−1) at 1.26 eV.", "At a charge of 0, with one unpaired electron, it has 3 Fe at 2.34 to 2.37 Å and 1 Sb at 2.75 Å, where S had 3 Fe at 2.19 to 2.26 Å and 1 Sb at 2.59 Å.", "At a charge of 0, HSE06 leaves a force of 1.2 eV/Å, net of any in the perfect cell, on an atom, so that state might gain up to some tenths of an eV by relaxing.", "At a charge of 0 the host's own atoms have taken moments in the hybrid, which the runs without spin lack. That can make it far too stable, so these levels and energies can't be trusted.", "In our runs such a defect very seldom keeps an odd electron at every Fermi level, so another stable charge and its level may well have been missed. Only the nearest neighbours are listed, so longer bonds may be left out.", "The remaining notes are on the crystal's structure and ground state.", "Without spin–orbit coupling, a narrow gap in r²SCAN of a compound of Sb, Te, Hg or Tl can be too wide as well as too narrow."]}, "run_times": {"this_property": ["Our DFT code, r²SCAN single point (12 atoms, 48 k-points): 9 s on 4 vCPUs (AMD EPYC).", "Our DFT code, HSE06 single point with band energies (12 atoms, 80 k-points, bands at 4 k-points): 2.6 min on 16 vCPUs (AMD EPYC).", "Our DFT code, HSE06 single point (12 atoms, 80 k-points): 82 s on 16 vCPUs (AMD EPYC).", "Our DFT code, r²SCAN single point with band energies (12 atoms, 96 k-points, bands at 4 k-points): 12 s on 4 vCPUs (AMD EPYC).", "Our DFT code, r²SCAN DFPT Γ-point phonons, permittivity and Born charges with their ground state (12 atoms, 120 k-points, further k-points of its own for the field's response): 58 s on 16 vCPUs (AMD EPYC).", "pydefect, finite-size charge corrections, 12 runs: 2 to 4 s each on 4 vCPUs (AMD EPYC), summing to 38 s.", "Its runs, timed or not, include those on the perfect crystal, and the semilocal search for the defect's structures."]}}